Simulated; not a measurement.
{"property": "XPS core-level shifts at a defect", "host": "wurtzite GaN", "formula": "GaN", "space_group": "P6_3mc", "defect": "Si on a site of Ga", "symbol": "Si_Ga(+1)", "charge": 1, "series": ["Core-level shifts of the host's atoms around a guest on a site of Ga in wurtzite GaN"], "method": "Every value is calculated by DFT, and not measured, in the plane-wave PAW program VASP 6.6.1. The cell has 156 sites, on a lattice from r²SCAN in our DFT code, with one mean-value k-point, a cutoff of 410 eV, a finer grid for the density than usual and the PAW files Ga_d_GW, N and Si_GW. The start is the lowest state of this charge in an earlier search of many sites, shapes and spins, in r²SCAN and HSE06. Its relaxation is in the meta-GGA r²SCAN, as a closed shell. That state's bonds, charges and core levels are used to choose at most three atoms, within 5.5 Å of the defect. On that structure, r²SCAN, the screened hybrid HSE06 and the GGA PBEsol give each one's binding energy as the difference of two total energies (ΔSCF), without and with a whole core hole. Its electron leaves the cell, the valence electrons relax, and the atoms and the other core electrons are held. The hole has no spin, and there is no spin–orbit coupling. Such an energy holds a constant of the PAW file, so only its shift is given, from a reference in the same supercell. Our own code aligns each cell with the perfect one by its far atoms' core levels, and takes out the potential of a charged defect's images, as Kumagai and Oba's point charges (Phys. Rev. B 89, 195205) in the crystal's calculated static permittivity. Bader charges are from critic2, with the smooth valence density summed in the whole density's basins, so they can differ from all-electron ones. The warm-ups start from neutral atoms' density, which in a charged cell draws a harmless warning from VASP's mixer (BRMIX).", "definitions": "A positive shift is to a higher binding energy. It's that between two peaks of one sample, with one Fermi level, in the limit of few defects. A defect that moves the Fermi level also moves all the peaks together, which isn't counted. A charged defect's own potential is counted, with no screening by free carriers or by a nearby defect of the other sign. The initial-state part is from the Kohn–Sham core level in the ground state, and the screening part is the rest, which is negative where the electrons screen the hole better than at the reference. The final state is the one that an SCF with a closed shell reached, and there are no satellites, widths or intensities. Few atoms lie beside a dilute defect, so a shift doesn't show that its peak could be seen. A small v is a vacancy.", "lab_check": "This method missed its lab check, whose mark was a mean miss of 25%. On 36 shifts of a host's atom with one or two known bonds changed, r²SCAN's mean miss was 0.63 eV, or 56% of the measured shifts' mean size (59% in HSE06 and 52% in PBEsol). Of the 34 that were measured at 0.3 eV or more, it gave 33 the right sign and 1 almost no shift, but it gave the smaller shift of Si–H in silicon the wrong sign. All are lines of O, C, Si, Ge or As, so no metal's line was checked, and none was measured at a lone defect in a bulk crystal. They are of the same bond at a surface, at an interface or in a film, where its strain, screening and charge differ. Our shift was too large in 13 of the 14 where our defect was charged (mostly O–H), and too small in 15 of the 22 where it was neutral. On 6 shifts between two forms of a guest, mostly in heavily doped or implanted samples, r²SCAN's mean miss was 2.55 eV (89%), with every sign right. Most of that miss is from two shifts in SiO₂ between forms of opposite charge, which it made about 2.5 times too large.", "known_error": "In our tests in r²SCAN, a cell about twice as large moved 35 shifts at 16 charged defects by a mean 0.02 eV (1.5% of their mean size) and at most 0.08, and 12 shifts at 6 neutral ones by a mean 0.04 eV (6%) and at most 0.15, at a deep defect in silicon. A cutoff of 600 eV with harder PAW files for the light elements moved 20 shifts by a mean 0.01 eV (0.7%). Like atoms' core levels in the perfect cells differ by up to 0.04 eV, and mostly by under 0.01, so a shift of under 0.1 eV means little. Searching 61 defects again, with three times the random moves, found a lower state at 7 of their 183 stable charges (4%).", "notes": ["Si's own line isn't given, as this defect is the reference for Si's other forms in this crystal."], "lines": [{"line": "N 1s", "atom": "N3", "which": "the N whose bonds the defect changes most, or one of several such, which is on or near a site of its own, 1.8 Å from the nearest part of the defect", "neighbours_in_r²SCAN": "1 Si at 1.78 Å and 3 Ga at 2.01 to 2.02 Å", "Bader_charge_in_r²SCAN_e": -1.86, "against": "the line of N in the perfect crystal", "shift_eV": {"r²SCAN": 0.88, "HSE06": 0.89, "PBEsol": 0.83}, "agreement_between_methods": "The three methods agree on the sign. They span 0.06 eV, or 7% of their mean size.", "parts_in_r²SCAN_eV": {"initial_state": 0.78, "screening": 0.1}, "alignment_and_images_included_in_r²SCAN_eV": 0.33, "reference_sites_in_r²SCAN": [{"neighbours": "4 Ga at 1.95 Å", "Bader_charge_e": -1.61}]}, {"line": "Ga 2p", "atom": "Ga16", "which": "of the Ga at and around the defect, the one with the largest initial-state shift, which is on or near a site of its own, 3.2 Å from the nearest part of the defect", "neighbours_in_r²SCAN": "4 N at 1.94 to 2.01 Å", "Bader_charge_in_r²SCAN_e": 1.62, "against": "the line of Ga in the perfect crystal", "shift_eV": {"r²SCAN": 0.53, "HSE06": 0.54, "PBEsol": 0.52}, "agreement_between_methods": "The three methods agree on the sign. They span 0.02 eV, or 4% of their mean size.", "parts_in_r²SCAN_eV": {"initial_state": 0.52, "screening": 0.01}, "alignment_and_images_included_in_r²SCAN_eV": 0.32, "reference_sites_in_r²SCAN": [{"neighbours": "4 N at 1.95 Å", "Bader_charge_e": 1.61}]}], "structure_in_r²SCAN": {"shape": "One Si lies on a 4-fold site of Ga, with 4 N at 1.78 to 1.79 Å.", "largest_force_eV_per_Å": 0.03, "triplet_above_the_closed_shell_at_this_structure_and_k_point_eV": 3.14, "nearest_and_most_shifted_atoms": {"columns": "atom, x, y and z (Å from the defect's middle), Bader charge (e), and initial-state shift (eV; Ga 2p and N 1s) from its own site in the perfect crystal, or for one of the defect's own atoms from its reference", "rows": ["Si1 0.000 0.000 0.000 +3.04 –", "N2 1.453 0.840 -0.587 -1.86 +0.78", "N3 0.000 -1.679 -0.586 -1.86 +0.78", "N4 -1.454 0.840 -0.586 -1.86 +0.78", "N5 0.001 0.001 1.786 -1.86 +0.76", "Ga6 0.003 -1.844 2.572 +1.62 +0.51", "Ga7 -1.596 0.923 2.573 +1.62 +0.51", "Ga8 1.598 0.925 2.572 +1.62 +0.51", "Ga9 -3.170 -0.017 0.010 +1.62 +0.51", "Ga10 -1.574 0.910 -2.597 +1.62 +0.51", "Ga11 0.000 -1.819 -2.598 +1.62 +0.51", "Ga12 1.574 0.908 -2.599 +1.62 +0.50", "Ga13 3.172 -0.018 0.009 +1.62 +0.51", "Ga14 -1.599 -2.740 0.010 +1.62 +0.52", "Ga15 1.601 -2.739 0.009 +1.62 +0.52", "Ga16 1.570 2.758 0.007 +1.62 +0.52", "Ga17 -1.572 2.758 0.010 +1.62 +0.52"]}, "primitive_cell_Å": ["3.1839 0.0000 0.0000", "-1.5920 2.7574 0.0000", "0.0000 0.0000 5.1846"], "supercell_matrix": [[3, -1, 1], [-2, -3, 2], [1, -2, -2]], "nearest_image_Å": 12.6}, "run_times": ["r²SCAN relaxation in VASP, with core levels and a triplet's single point (156 atoms): 995 s on 16 vCPUs (AMD EPYC).", "r²SCAN relaxation of the perfect cell in VASP, with core levels (156 atoms): 701 s on 16 vCPUs (AMD EPYC).", "r²SCAN single point in VASP, and its Bader charges in critic2, 2 runs (156 atoms): 605 to 705 s each on 16 vCPUs (AMD EPYC).", "r²SCAN single points without a core hole and with each, in VASP, from a semilocal warm-up, 3 runs (156 atoms): 970 to 1,438 s each on 16 vCPUs (AMD EPYC, Intel Xeon).", "HSE06 single point without a core hole, in VASP, from a semilocal warm-up, 2 runs (156 atoms): 2,796 to 3,015 s each on 16 vCPUs (AMD EPYC).", "HSE06 single point with a core hole, in VASP, from a semilocal warm-up, 4 runs (156 atoms): 1,786 to 2,789 s each on 16 vCPUs (AMD EPYC, Intel Xeon).", "PBEsol single points without a core hole and with each, in VASP, from a semilocal warm-up, 3 runs (156 atoms): 486 to 920 s each on 16 vCPUs (AMD EPYC, Intel Xeon).", "PBEsol single point without a core hole, in VASP, from a semilocal warm-up (156 atoms): 181 s on 16 vCPUs (Intel Xeon)."]}